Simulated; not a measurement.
{"formula": "KLi2As", "space_group": "Pmmn", "property": "dielectric response", "method": {"name": "r²SCAN perturbation theory, at 0 K", "program": "dft", "known_error": "In our tests against measurements, in r²SCAN, electronic permittivities of main-group and closed-shell compounds were typically 4% too high (65 crystals), and static ones under 20 were 4% off (85, mostly measured at room temperature)."}, "notes": ["In our tests on crystals that have gaps under 1.5 eV and no Pb or Bi, the electronic permittivity was up to 40% off.", "The indices and the reflectance, at normal incidence, hold well below the gap and above the vibrations, and the polarisability is by Clausius and Mossotti's relation. A single permittivity is a mean over directions, and the single index and the reflectance follow from the mean electronic permittivity. The principal indices are listed lowest first, and the birefringence is their spread.", "Tensors have x along a and y in the plane of a and b, and a Born tensor is that of the atom at its site's listed position, with a row for each direction of the field.", "The listed frequencies are harmonic, at Γ and transverse, with each degenerate set given once. Stability away from Γ wasn't calculated.", "The remaining notes are on the crystal's structure and ground state.", "The gap in r²SCAN is typically 20 to 30% too narrow, by our tests."], "caution": "Some of these results are doubtful; see the notes after them.", "structure": {"origin_choice": 2, "cell": {"a": 4.444, "b": 6.676, "c": 6.271}, "sites": [["K", "2a", 0.25, 0.25, 0.0989], ["Li", "4e", 0.25, 0.0546, 0.596], ["As", "2b", 0.25, 0.75, 0.3385]], "relaxed_in": "r²SCAN", "starting_structure": "a calculated one from the Materials Project"}, "values": {"static_permittivity": 10.4, "electronic_permittivity": 5.41, "ionic_permittivity": 4.98, "refractive_index": 2.33, "principal_refractive_indices": [2.291, 2.335, 2.349], "birefringence": 0.059, "reflectance_below_the_gap": 0.159, "electronic_polarisability_Å3_per_formula_unit": 13.2, "static_permittivity_tensor": [[10.4, 0, 0], [0, 10.2, 0], [0, 0, 10.5]], "electronic_permittivity_tensor": [[5.52, 0, 0], [0, 5.45, 0], [0, 0, 5.25]], "born_charges_e": [{"site": "K", "mean": 1.09, "tensor": [[0.91, 0, 0], [0, 0.97, 0], [0, 0, 1.38]]}, {"site": "Li", "mean": 0.69, "tensor": [[0.94, 0, 0], [0, 0.8, 0.35], [0, 0.33, 0.34]]}, {"site": "As", "mean": -2.47, "tensor": [[-2.79, 0, 0], [0, -2.56, 0], [0, 0, -2.06]]}], "infrared_active_frequencies_cm-1": [78, 82, 104, 254, 310, 315, 317, 449], "permittivity_that_each_adds": [1.03, 1.07, 1.69, 0.01, 0.03, 0.61, 0.5, 0.04], "other_optical_frequencies_cm-1": [78, 102, 104, 105, 126, 147, 209, 270, 289, 350, 426, 430, 443], "highest_polar_longitudinal_frequency_cm-1": 455}, "ground_state": {"method": "r²SCAN", "program": "dft", "energy_above_hull_meV_per_atom": 0, "magnetic_order": "none"}, "notes_on_the_results": {"notes": ["The k-mesh may be coarse for the vibrations. It wasn't refined further, since a small error in their forces would change the static permittivity by under 4%.", "The least direct gap is only 1.20 eV in r²SCAN, whose gaps are usually too narrow, so the electronic permittivity and the figures that grow with it may be too large. In our tests r²SCAN's ε∞ was 7% above measurement in GaAs, but 29% in Cu₂O, whose band edge has d states.", "Of the 4.98 that the ions add to the mean permittivity, 1.69 comes from the vibration at 104 cm⁻¹ (kinetic energy 62% K and 37% As), 1.07 from that at 82 cm⁻¹ (68% K and 29% As) and 1.03 from that at 78 cm⁻¹ (69% K and 27% As). The polar vibrations' mean frequency, weighted by what each adds and taken over inverse squares, is 100 cm⁻¹.", "The lowest optical vibration's kinetic energy is 100% K, and the highest one's 99% Li.", "The structure's symmetry forbids piezoelectricity."]}, "run_times": {"this_property": ["r²SCAN DFPT Γ-point phonons, permittivity and Born charges with their ground state (8 atoms, 128 k-points, further k-points of its own for the field's response): 3.0 min on 4 vCPUs (Intel Xeon Platinum 8124M)."]}}